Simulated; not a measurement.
{"material": "amorphous Ta₅₈Ge₃₀Zr₁₂ oxide", "nominal_atomic_percent": {"Ge": 9.12, "O": 69.6, "Ta": 17.63, "Zr": 3.65}, "how_its_cells_were_made": "The learned potential PET-MAD-S 1.6 cooled 6 melts of about 102 atoms (starting temperature 4100 to 4300 K) at 89 to 95 K/ps, with its pressure corrected to DFT's, to 45% of their starting temperature, and then to 300 K in a few ps. VASP, in r²SCAN+rVV10 without spin, then relaxed each glass's atoms and volume at 0 K. Springs kept the hot anions from pairing. So fast a quench leaves more disorder than a real glass has, and the composition may really crystallise or unmix.", "cell": "Number 3 of 6. One cell's values scatter about the glass's.", "atoms_in_the_cell": {"Ge": 9, "O": 71, "Ta": 18, "Zr": 4}, "structure": {"method": "A learned potential's quench, last relaxed in r²SCAN+rVV10 by our DFT code.", "cubic_cell_side_angstrom": 11.154, "positions_angstrom": {"Ge": [[7.1, 8.62, 8.65], [1.83, 10.76, 3.77], [8.28, 1.19, 3.58], [11.0, 1.56, 2.11], [3.6, 6.04, 4.11], [10.8, 3.29, 10.44], [10.2, 10.44, 10.14], [5.25, 9.99, 10.79], [0.12, 5.86, 10.8]], "O": [[10.08, 7.8, 3.99], [5.67, 7.68, 8.52], [6.18, 0.39, 10.31], [6.23, 3.14, 6.01], [8.21, 1.13, 7.98], [10.04, 9.84, 8.5], [1.15, 0.44, 2.38], [3.51, 10.49, 3.3], [7.08, 9.93, 7.58], [0.15, 5.6, 3.63], [6.89, 9.17, 10.41], [5.07, 6.62, 4.94], [5.41, 5.08, 8.9], [5.65, 8.67, 3.17], [4.14, 10.19, 9.37], [8.94, 0.36, 10.5], [2.57, 7.27, 3.3], [11.12, 2.97, 3.13], [4.69, 1.3, 4.46], [3.78, 4.7, 0.36], [8.52, 2.87, 3.93], [8.24, 0.2, 4.98], [2.42, 8.24, 10.01], [3.21, 6.62, 7.96], [4.39, 4.79, 6.61], [6.67, 4.96, 2.2], [10.82, 2.97, 6.17], [2.32, 3.28, 6.21], [4.7, 6.34, 2.48], [0.04, 7.12, 6.07], [7.57, 6.1, 10.9], [2.02, 9.15, 1.47], [11.03, 1.98, 0.4], [7.7, 7.71, 1.95], [10.55, 2.93, 8.78], [0.48, 6.96, 0.94], [9.23, 4.54, 1.84], [3.03, 4.05, 8.8], [1.82, 0.87, 5.02], [1.06, 4.39, 10.71], [2.6, 10.51, 7.51], [9.48, 6.25, 7.46], [1.66, 1.56, 8.26], [9.58, 4.93, 5.53], [4.7, 8.4, 0.32], [1.14, 9.26, 4.31], [8.32, 3.95, 7.96], [1.14, 8.48, 7.72], [6.79, 0.88, 2.68], [3.95, 4.29, 3.75], [11.11, 7.17, 9.62], [7.38, 7.84, 4.96], [10.74, 0.29, 6.55], [6.78, 5.95, 6.84], [8.28, 5.88, 3.87], [4.7, 10.69, 1.19], [9.26, 8.66, 6.49], [10.05, 9.04, 0.14], [0.64, 5.11, 7.83], [4.27, 1.62, 7.24], [3.84, 1.91, 10.1], [2.31, 6.02, 5.42], [9.52, 0.68, 2.45], [8.6, 7.87, 9.12], [0.77, 10.47, 10.43], [4.11, 8.45, 6.65], [8.31, 2.88, 10.75], [4.46, 2.45, 2.02], [6.12, 2.77, 8.98], [9.79, 4.85, 10.59], [5.99, 3.69, 0.3]], "Ta": [[1.06, 8.66, 0.04], [0.77, 7.3, 4.34], [4.92, 0.78, 2.69], [7.84, 4.49, 0.57], [6.54, 4.18, 7.53], [2.94, 8.78, 8.16], [4.96, 6.75, 6.98], [6.61, 7.05, 3.39], [10.47, 7.92, 7.87], [7.53, 1.46, 9.66], [4.52, 3.73, 9.96], [3.38, 0.82, 8.58], [9.82, 4.31, 3.63], [2.41, 4.93, 7.25], [4.86, 4.39, 1.85], [9.05, 6.95, 5.35], [0.88, 1.56, 6.52], [10.09, 4.32, 7.36]], "Zr": [[3.96, 8.63, 2.11], [8.28, 7.96, 0.13], [4.29, 2.86, 5.55], [8.78, 10.73, 6.76]]}}, "density": {"method": "The volume that VASP's r²SCAN+rVV10 gave after the learned potential's quench.", "known_error": "It was 4% from the measured density (root mean square) in 45 oxide glasses and dense films.", "g_per_cm3": 6.48}, "thermal_conductivity": {"method": "Calculated by the harmonic theory of Allen and Feldman, in r²SCAN+rVV10 without spin, by our plane-wave PAW DFT code. That relaxed the cell's atoms again at its volume, to 0.003 eV/Å, and found its force constants by perturbation theory, at 500 eV and Γ. They were interpolated to 4×4×4 wavevectors, with the long-ranged forces of the Born charges. A mode's diffusivity sums its couplings to the others by the heat flux, and we gave that sum's delta function a Gaussian's standard deviation of 1.1 meV, which is four spacings of the lower half of the modes. The modes have Bose–Einstein statistics, and the structure is frozen at every temperature. Anharmonicity, the long free paths of sound waves, any electrons' heat and a film's interfaces are left out.", "known_error": "It usually reads low, and it failed its check on films. For about 55 bulk oxide glasses at room temperature, it gave a median 0.8 of the measured value, and 0.65 to 1.1 for eight in ten. About a quarter of those were measured as diffusivities, which we multiplied by our own heat capacities. For 19 oxide and nitride films the median was 0.8 too, but that range was 0.5 to 1.6, and it predicted the changes between one laboratory's films no better than assuming none. In–Zn and In–Ga–Zn oxides read 0.45 to 0.75, and no oxide of Hf or Zr could be checked. Other temperatures are nearly unchecked, and the cold values can be much lower still, as Si₃N₄'s was at 100 K.", "at_300_k_w_per_m_k": 0.654, "along_x_y_and_z_at_300_k_w_per_m_k": [0.677, 0.651, 0.635], "by_temperature_w_per_m_k": {"100 K": 0.344, "150 K": 0.461, "200 K": 0.545, "250 K": 0.608, "300 K": 0.654, "400 K": 0.716, "500 K": 0.752, "600 K": 0.774}}, "dielectric_response": {"method": "Perturbation theory in r²SCAN+rVV10 by our DFT code, on a shifted 2×2×2 mesh, with the ions' part from the harmonic modes at Γ. One soft mode can dominate that part in a cell.", "known_error": "These weren't themselves checked against measurements. In 356 oxide cells both constants were a median 2% above those of a method in VASP, whose static constant erred by about 25% against measured oxides. That one was 1.6 to 1.8 times too high for five of nine films with much La or Zr, and only 0.4 to 0.6 of the four highest measured constants, those of Nb₂O₅, SrTa₂O₆, LaLuO₃ and a bismuth borate.", "electronic_dielectric_constant": 3.99, "static_dielectric_constant": 14.8, "mean_born_charges_e": {"Ge": 3.73, "O": -2.27, "Ta": 5.91, "Zr": 5.33}}, "run_times": ["r²SCAN+rVV10 relaxation, perturbation theory with a field and Allen–Feldman sums in our DFT code (102 atoms): 641 s on 16 vCPUs (AMD EPYC)."]}